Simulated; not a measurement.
{"material": "amorphous SiO₂/largely crystalline HfO₂ with an oxide layer of 50% V and 50% Zr", "family": "dipole layers between amorphous silica and largely crystalline hafnia", "design": {"dopant": "V", "codopant": "Zr", "share": 50}, "added_cations_1e14_per_cm2": {"V": 3.63, "Zr": 3.63}, "method": "Learned potentials made this structure. NEP89 quenched the two films, and PET-MAD relaxed them, and then, with every mass set to 25 u, melted the middle of the stack at 5000 K, held it at 3200 K for 4.5 ps, cooled it to 1400 K in 9 ps and then to 100 K, and relaxed it. r²SCAN at 500 eV (PAW, Γ point, dipole correction) then relaxed it for up to 12 steps, towards 0.12 eV/Å. Atoms tagged 0 stayed where the potentials put them, and those tagged 2 moved as one body. The undoped stacks' and crystalline oxides' values were calculated beforehand in the DFT code, with the same PAW files. A threshold shift is the vacuum step of a blank, which is the same stack with a layer of HfO₂, less this stack's.", "check_against_measurements": "This method missed its check: for six elements, differences between mean shifts were 0.32 V off, where 0.25 was allowed and predicting no change gives 0.44. That supports a large change's direction, and not its size. The other quantities are unchecked. No measured shift was compared for V. No measured shift was compared for Zr.", "limits": "There is no silicon channel, gate metal or fixed charge, and the layer was put at the interface by hand. The potentials have no explicit long-range electrostatics. PET-MAD's energies favour large dipoles more than r²SCAN's do, so it probably exaggerates differences between layers. The slab's free faces can set its gap. The melt's height is fixed by an assumed volume for each oxide, which the added thickness mostly repeats.", "note": "This is one small glass. Its step scatters from glass to glass by 0.6 to 1.2 V, depending on the layer, so only the mean of many is a prediction. A state's shares are as the DFT code divides it among the atoms, and another division would give other shares.", "zero_of_the_shifts": "The blank only adds HfO₂ to HfO₂, which should shift nothing, yet its vacuum step lies 0.26 ± 0.05 V from that of the stack with no layer, for an unknown cause. So the zero of these shifts is unsure by about that much, and those from the blank were mostly more negative than the measured ones. This layer's mean shift is negative from the blank and positive from the stack with no layer, so the calculation doesn't show which way it moves a threshold.", "threshold_shift_of_all_cells_V": {"mean": -0.211, "standard_error": 0.069, "cells": 127, "mean_from_the_stack_with_no_layer": 0.052}, "r2SCAN": {"vacuum_step_hafnia_less_silica_eV": -1.33, "slab_gap_eV": 1.787, "highest_filled_state_shares": {"O": 0.95, "Si": 0.0, "Hf": 0.05, "Zr": 0.0, "V": 0.0}, "lowest_empty_state_shares": {"O": 0.27, "Si": 0.0, "Hf": 0.03, "Zr": 0.0, "V": 0.7}, "threshold_shift_V": 0.159, "largest_force_left_eV_per_angstrom": 0.42, "dopants": {"V": {"effective_coordination_number": 3.94, "oxygen_bond_angstrom": 1.723, "share_of_its_oxygens_on_Si": 0.18, "share_of_its_oxygens_on_Hf": 0.47}, "Zr": {"effective_coordination_number": 5.0, "oxygen_bond_angstrom": 2.064, "share_of_its_oxygens_on_Si": 0.2, "share_of_its_oxygens_on_Hf": 0.7}}, "Si_O_Si_bridges": 44, "oxygens_on_one_Si": 8, "O_O_bonds": 0}, "structure_from_the_learned_potentials": {"cell_angstrom": [10.5, 10.5, 29.0], "elements": "O O O O O Si Si O O O O O O O Si O O Si O O O Si Si Si Si O O Si O O O Si O Si O O O O O O O Si O O O Si O Si O O Si Si O O Si O Si O O Si Si O O O Si O Si O O Si O Si Hf Hf Hf Hf Hf O O O O Hf O O Hf O Hf Hf Hf O O O O Hf O Hf O O O O O O O O O O O O O O O Hf Hf O Hf O Hf O O O Hf O Hf O O O O Hf O Hf O Hf Hf Hf O O O O O O O O O Hf Zr Zr V O V O Zr O O O O Zr O O O O O O O V O V O O O O", "tags": "11101111001111100001111010001011000001101101100001000001001011000110000121212121212221212211122211122221221121121221221211112211111121221221221111111111111111111111111111", "positions_angstrom": [[8.43, 9.882, 16.856], [2.136, 7.443, 10.114], [1.965, 4.865, 9.877], [6.349, 4.383, 5.496], [6.949, 9.19, 8.657], [4.064, 5.158, 12.256], [1.714, 6.109, 10.931], [4.225, 8.345, 15.361], [3.03, 7.819, 5.848], [0.044, 4.913, 8.227], [7.915, 0.523, 10.367], [8.146, 2.585, 11.968], [7.07, 8.501, 11.158], [0.643, 7.47, 16.332], [1.172, 0.5, 10.728], [4.617, 9.996, 6.017], [5.6, 1.878, 5.502], [1.66, 4.864, 8.283], [2.139, 3.711, 7.251], [2.554, 5.796, 12.269], [0.218, 6.282, 11.586], [7.461, 6.289, 13.397], [2.44, 8.722, 9.176], [7.954, 4.515, 5.76], [6.04, 7.085, 10.888], [3.749, 8.804, 8.197], [10.024, 2.492, 7.182], [2.183, 3.877, 5.63], [6.994, 6.155, 11.877], [4.959, 3.397, 7.576], [0.356, 0.041, 12.048], [10.388, 6.647, 13.151], [3.728, 3.622, 5.2], [8.817, 10.15, 5.897], [9.662, 0.844, 5.165], [1.021, 2.878, 5.034], [1.15, 9.013, 8.195], [7.793, 4.804, 13.991], [6.385, 6.756, 9.294], [2.187, 6.271, 7.688], [0.201, 5.475, 14.215], [3.456, 2.246, 11.105], [5.723, 0.973, 7.975], [9.268, 8.79, 9.761], [0.187, 0.417, 9.468], [6.803, 7.678, 8.047], [1.872, 5.429, 5.221], [10.202, 9.527, 8.679], [5.679, 7.827, 6.878], [1.85, 1.938, 11.03], [5.149, 3.364, 5.948], [10.038, 2.383, 5.554], [9.385, 9.998, 7.398], [8.171, 4.303, 7.376], [5.798, 0.552, 6.393], [3.953, 2.249, 9.576], [9.48, 3.697, 8.124], [8.848, 3.365, 5.014], [6.512, 2.692, 9.79], [4.233, 8.568, 6.683], [7.75, 9.426, 10.04], [9.064, 2.98, 9.528], [7.244, 10.468, 6.013], [8.555, 5.945, 5.244], [9.135, 7.288, 5.963], [3.896, 3.563, 11.909], [5.325, 2.341, 8.747], [8.223, 7.359, 7.322], [0.26, 7.228, 6.141], [1.817, 6.752, 6.176], [8.934, 8.699, 5.162], [7.931, 2.18, 10.409], [0.948, 1.3, 23.55], [4.804, 4.613, 19.669], [3.542, 3.05, 22.465], [4.81, 8.35, 19.77], [8.791, 6.55, 22.441], [1.097, 3.011, 19.698], [2.426, 4.798, 22.169], [6.093, 2.695, 19.36], [7.671, 4.8, 22.157], [1.343, 5.246, 15.846], [4.913, 3.054, 23.938], [7.355, 10.044, 23.975], [6.207, 1.298, 23.561], [8.941, 9.96, 20.344], [3.543, 6.551, 22.462], [7.84, 3.23, 18.508], [8.789, 10.049, 22.44], [2.1, 3.047, 23.986], [4.767, 5.975, 11.056], [6.757, 8.032, 19.125], [9.528, 1.441, 14.388], [6.208, 4.799, 23.558], [10.158, 3.049, 23.916], [0.952, 4.797, 23.551], [8.206, 2.696, 16.416], [5.861, 10.417, 18.863], [8.856, 7.17, 13.348], [4.953, 1.306, 21.979], [4.953, 8.3, 21.978], [7.356, 6.55, 23.972], [2.098, 6.55, 23.978], [3.843, 8.536, 18.102], [7.672, 8.299, 22.154], [10.2, 1.303, 21.96], [3.719, 3.022, 20.409], [9.011, 3.119, 20.215], [10.2, 8.304, 21.962], [10.339, 9.697, 15.467], [2.789, 6.421, 15.249], [6.209, 8.297, 23.556], [9.48, 1.125, 16.452], [7.356, 3.051, 23.974], [0.952, 8.301, 23.549], [3.827, 10.023, 20.42], [3.541, 10.053, 22.461], [4.912, 10.053, 23.933], [3.752, 4.229, 18.119], [2.097, 10.05, 23.982], [2.211, 3.003, 17.818], [0.98, 10.148, 19.757], [2.188, 8.386, 14.952], [5.294, 9.756, 13.258], [10.159, 6.551, 23.916], [4.912, 6.551, 23.938], [8.472, 7.145, 16.405], [4.059, 10.061, 16.947], [1.142, 6.647, 19.932], [0.216, 8.359, 20.028], [4.158, 6.507, 20.23], [4.646, 1.318, 19.801], [8.789, 3.05, 22.442], [10.406, 1.347, 19.738], [2.424, 1.302, 22.166], [10.2, 4.798, 21.964], [1.126, 4.848, 17.839], [2.427, 8.303, 22.168], [4.95, 4.804, 21.978], [0.487, 1.582, 17.645], [10.156, 10.055, 23.915], [7.671, 1.299, 22.163], [6.646, 5.077, 18.86], [7.743, 9.853, 18.751], [8.05, 2.864, 13.927], [7.993, 6.488, 18.514], [4.845, 6.653, 15.057], [0.593, 8.089, 13.559], [9.643, 8.302, 16.596], [4.698, 8.43, 11.078], [0.142, 4.9, 19.7], [6.409, 7.149, 14.284], [2.849, 9.082, 13.066], [5.8, 10.443, 15.93], [3.547, 1.281, 18.053], [9.799, 9.895, 13.558], [6.384, 1.745, 14.027], [7.839, 9.872, 13.926], [9.487, 8.276, 18.384], [4.097, 0.915, 11.797], [8.613, 1.26, 18.536], [1.991, 3.415, 15.888], [2.408, 10.06, 15.955], [6.323, 0.062, 14.318], [5.338, 6.037, 16.428], [4.01, 9.653, 12.014], [2.444, 9.937, 10.344], [9.131, 4.83, 18.22], [9.028, 6.54, 20.256], [4.659, 5.34, 13.745]]}, "structure_after_r2SCAN": {"cell_angstrom": [10.5, 10.5, 29.0], "elements": "O O O O O Si Si O O O O O O O Si O O Si O O O Si Si Si Si O O Si O O O Si O Si O O O O O O O Si O O O Si O Si O O Si Si O O Si O Si O O Si Si O O O Si O Si O O Si O Si Hf Hf Hf Hf Hf O O O O Hf O O Hf O Hf Hf Hf O O O O Hf O Hf O O O O O O O O O O O O O O O Hf Hf O Hf O Hf O O O Hf O Hf O O O O Hf O Hf O Hf Hf Hf O O O O O O O O O Hf Zr Zr V O V O Zr O O O O Zr O O O O O O O V O V O O O O", "tags": "11101111001111100001111010001011000001101101100001000001001011000110000121212121212221212211122211122221221121121221221211112211111121221221221111111111111111111111111111", "positions_angstrom": [[8.908, 9.581, 16.694], [2.172, 7.504, 10.108], [2.108, 4.874, 9.836], [6.349, 4.383, 5.496], [6.898, 9.145, 8.725], [4.274, 5.193, 12.227], [1.878, 6.122, 10.877], [4.608, 8.182, 15.214], [3.03, 7.819, 5.848], [0.044, 4.913, 8.227], [7.857, 0.463, 10.404], [8.303, 2.487, 11.953], [7.134, 8.313, 11.151], [1.023, 7.18, 16.188], [1.186, 0.574, 10.628], [4.617, 9.996, 6.017], [5.6, 1.878, 5.502], [1.66, 4.864, 8.283], [2.139, 3.711, 7.251], [2.832, 5.958, 12.173], [0.4, 6.065, 11.553], [7.835, 6.032, 13.309], [2.46, 8.797, 9.181], [7.954, 4.515, 5.76], [6.581, 6.767, 10.852], [3.749, 8.804, 8.197], [10.024, 2.492, 7.182], [2.183, 3.877, 5.63], [7.594, 5.822, 11.707], [4.959, 3.397, 7.576], [0.454, -0.024, 11.933], [10.71, 6.4, 13.14], [3.728, 3.622, 5.2], [8.817, 10.15, 5.897], [9.662, 0.844, 5.165], [1.021, 2.878, 5.034], [1.15, 9.013, 8.195], [8.135, 4.608, 14.01], [6.593, 6.598, 9.223], [2.187, 6.271, 7.688], [0.575, 5.195, 14.147], [3.43, 2.329, 11.037], [5.723, 0.973, 7.975], [9.271, 8.786, 9.772], [0.132, 0.46, 9.423], [6.803, 7.678, 8.047], [1.872, 5.429, 5.221], [10.202, 9.527, 8.679], [5.679, 7.827, 6.878], [1.814, 2.039, 10.953], [5.149, 3.364, 5.948], [10.038, 2.383, 5.554], [9.385, 9.998, 7.398], [8.171, 4.303, 7.376], [5.798, 0.552, 6.393], [3.94, 2.201, 9.524], [9.48, 3.697, 8.124], [8.848, 3.365, 5.014], [6.508, 2.655, 9.823], [4.233, 8.568, 6.683], [7.749, 9.378, 10.074], [9.049, 2.944, 9.503], [7.244, 10.468, 6.013], [8.555, 5.945, 5.244], [9.135, 7.288, 5.963], [3.956, 3.7, 11.679], [5.332, 2.333, 8.746], [8.223, 7.359, 7.322], [0.26, 7.228, 6.141], [1.817, 6.752, 6.176], [8.934, 8.699, 5.162], [7.949, 2.133, 10.412], [1.592, 0.962, 23.398], [5.393, 4.28, 19.505], [4.186, 2.712, 22.313], [5.416, 8.023, 19.634], [9.435, 6.212, 22.29], [1.706, 2.693, 19.533], [3.07, 4.461, 22.017], [6.679, 2.372, 19.214], [8.315, 4.463, 22.005], [1.828, 4.971, 15.722], [5.557, 2.716, 23.786], [7.999, 9.706, 23.823], [6.851, 0.96, 23.409], [9.546, 9.628, 20.198], [4.187, 6.214, 22.31], [8.423, 2.915, 18.387], [9.433, 9.712, 22.289], [2.744, 2.71, 23.834], [5.149, 6.146, 11.249], [7.354, 7.697, 19.008], [9.942, 1.189, 14.296], [6.852, 4.462, 23.406], [10.802, 2.712, 23.765], [1.596, 4.46, 23.4], [8.752, 2.434, 16.322], [6.454, 10.08, 18.784], [9.194, 6.964, 13.379], [5.597, 0.968, 21.828], [5.597, 7.962, 21.826], [8.001, 6.212, 23.821], [2.742, 6.212, 23.827], [4.432, 8.177, 17.983], [8.316, 7.961, 22.002], [10.844, 0.965, 21.808], [4.321, 2.704, 20.263], [9.626, 2.782, 20.071], [10.844, 7.966, 21.81], [10.829, 9.435, 15.328], [3.172, 6.265, 15.155], [6.853, 7.96, 23.405], [10.019, 0.833, 16.324], [8.0, 2.713, 23.823], [1.596, 7.963, 23.397], [4.417, 9.693, 20.272], [4.185, 9.715, 22.309], [5.556, 9.715, 23.781], [4.347, 3.921, 17.951], [2.741, 9.713, 23.83], [2.796, 2.712, 17.627], [1.557, 9.814, 19.548], [2.521, 8.244, 14.881], [5.54, 9.854, 13.188], [10.803, 6.213, 23.764], [5.556, 6.214, 23.786], [8.864, 6.856, 16.292], [4.53, 9.726, 16.861], [1.731, 6.335, 19.746], [0.783, 8.032, 19.854], [4.772, 6.171, 20.09], [5.227, 0.997, 19.66], [9.433, 2.713, 22.29], [11.018, 1.032, 19.575], [3.068, 0.964, 22.015], [10.844, 4.46, 21.812], [1.7, 4.546, 17.689], [3.071, 7.966, 22.016], [5.594, 4.467, 21.827], [1.049, 1.325, 17.467], [10.8, 9.718, 23.763], [8.315, 0.962, 22.012], [7.229, 4.745, 18.686], [8.32, 9.536, 18.629], [8.491, 2.663, 13.926], [8.566, 6.158, 18.38], [5.18, 6.486, 14.936], [0.938, 7.832, 13.453], [10.044, 8.017, 16.437], [4.59, 8.85, 10.939], [0.738, 4.579, 19.566], [6.677, 6.929, 13.991], [2.983, 9.205, 13.152], [6.295, 10.142, 15.874], [4.122, 0.997, 17.922], [10.144, 9.606, 13.441], [6.821, 1.603, 14.142], [8.177, 9.658, 13.731], [10.003, 7.969, 18.222], [4.062, 1.125, 11.908], [9.21, 0.928, 18.387], [2.546, 3.174, 15.701], [2.784, 9.765, 16.073], [6.713, -0.099, 14.254], [5.764, 5.897, 16.28], [4.122, 9.858, 12.076], [2.445, 10.071, 10.236], [9.722, 4.517, 18.091], [9.642, 6.222, 20.111], [4.884, 5.113, 13.706]]}, "run_times": ["melt and quench of 2 cells with the learned potential PET-MAD, 64 runs (170 atoms): 2,926 to 6,431 s each on 4 vCPUs (AMD EPYC, Intel Xeon).", "r²SCAN relaxation, 128 runs (170 atoms): 110 to 1,240 s each on 16 vCPUs (AMD EPYC, Intel Xeon).", "HSE06 single point, 3 runs (170 atoms): 637 to 2,384 s each on 16 vCPUs (AMD EPYC, Intel Xeon)."]}